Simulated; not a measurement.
{"formula": "ScNiRh", "space_group": "Imma", "property": "orbital make-up of the electronic states", "method": {"name": "r²SCAN, with Löwdin's projections of the states", "program": "our DFT code", "known_error": "In our tests on 61 crystals, our DFT code and VASP agreed within 0.05 eV on a centre and 1 point on a share nine times in ten, but another choice of orbitals often changes a share by 10 to 60% of itself, and typically moves a centre by 0.1 eV, or by 0.3 for an early metal's d and 0.7 for a metal's p."}, "notes": ["Our DFT code projects the states on free atoms' orbitals, made orthogonal by Löwdin's method, and our own script averages over energy, so counts and shares are approximate.", "A shell's centre is the mean energy of the middle 80% of its filled states, over all its element's atoms, and its marks are the means around their 10% and 90% points. Its count includes its share of the bonds, so a formally empty shell has one too.", "Energies are from the Fermi level, and states are counted down to −12 eV, or −17 for Sc 3d. A shell may have gaps between its marks, so its centre is a mean and needn't be a level. Weight in a distant band can pull a mark far out, and the centre too.", "Densities of states are of both spins, and are converged to about 5%, except beside narrow peaks and in dips. Those at the Fermi level are averaged over about 0.1 eV, so beside a steep edge they take in its tail.", "The rest of the states lies in shells that aren't named, such as most elements' outer s, or in no orbital, as between the atoms. Most metals' empty p shells aren't projected on, so their neighbours' counts and shares take in part of that weight.", "The d shell of Sc is wide enough to take in part of the neighbours' states, so its weight in the filled states and at the Fermi level can be too high."], "values": {"filled_shells": {"Sc 3d": {"electrons_per_atom": 1.8, "centre_eV": -2.42, "lower_mark_eV": -4.5, "upper_mark_eV": -0.4}, "Ni 3d": {"electrons_per_atom": 8.8, "centre_eV": -2.03, "lower_mark_eV": -3.8, "upper_mark_eV": -0.7}, "Rh 4d": {"electrons_per_atom": 8.4, "centre_eV": -2.98, "lower_mark_eV": -4.7, "upper_mark_eV": -0.9}}, "states_at_the_fermi_level_per_eV_per_atom": 0.98, "mean_states_per_eV_per_atom_in_ranges_from_the_fermi_level": {"−1.5 to 0 eV": 1.28, "−0.3 to 0 eV": 0.77, "0 to 0.3 eV": 0.87, "0 to 1.5 eV": 0.89}, "shares_at_the_fermi_level_percent": {"Ni 3d": 36, "Rh 4d": 28, "Sc 3d": 20, "the rest": 16}, "states_at_the_fermi_level_per_eV_per_atom_of_its_element": {"Sc 3d": 0.6, "Ni 3d": 1.07, "Rh 4d": 0.82}}, "structure": {"cell": {"a": 4.804, "b": 5.233, "c": 7.05}, "sites": [["Sc", "4e", 0, 0.25, 0.6195], ["Ni", "4c", 0.25, 0.25, 0.25], ["Rh", "4a", 0, 0, 0]], "relaxed_in": "r²SCAN", "starting_structure": "a calculated one, made by putting other elements into a structure from the Materials Project or the Crystallography Open Database and relaxing it with the learned potential PET-OMat"}, "ground_state": {"method": "r²SCAN", "program": "our DFT code", "energy_above_hull_meV_per_atom": 72, "magnetic_order": "none"}, "notes_on_the_results": {"notes": ["Within 1.5 eV of the Fermi level the density of states, per eV and atom and averaged over about 0.1 eV, is highest (2.45) at −1.15 eV. Within 1.5 eV of the Fermi level it is lowest (0.52) at +0.90 eV."]}, "run_times": {"this_property": ["Our DFT code, r²SCAN single point with density of states (6 atoms, 9×9×9 k-mesh, 17×17×17 k-mesh for the density of states): 20 s on 16 vCPUs (AMD EPYC)."]}}